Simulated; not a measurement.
{"property": "core-level binding energies and their shifts (XPS)", "surface": "bare GaN(10-10)", "species": "pyridine (pyridine), adsorbed whole. Its N is bonded to 1 Ga of the surface.", "structure_from": "r²SCAN+rVV10 in our DFT code relaxed it, after a search with a learned potential. It's the lowest structure found in which the adsorbate stays whole, and its reactions, which may lead lower, weren't searched for. In that functional it lies at -1.69 eV from the clean slab and the free adsorbate.", "series": ["Core levels after adsorption of pyridine on the bare nonpolar faces of hexagonal semiconductors, changing the compound", "Core levels after adsorption of pyridine on GaN(10-10), changing how the surface is ended"], "slab": "The slab was cut from the bulk crystal, with 4 bilayers and a bare, relaxed back. The lowest 2 are held. Here its cell has 48 Ga, 49 N, 5 C and 5 H in all, on 0.99 nm², which makes 1.01 of the added species per nm².", "definition": "A binding energy is the energy that takes one electron out of that atom's core shell, with the other electrons relaxed and the nuclei held, as in the main line of an X-ray photoelectron spectrum (XPS). It counts from the clean face's vacuum level, with the substrate's own lines held where they are on the clean face, as spectra are aligned in practice. A measured spectrum counts from the sample's Fermi level, and so lies several eV lower, so it's the distances between the lines here, the substrate's included, that compare with one. A shift is this line less the other, so that a positive one is a higher binding energy. Its initial-state part is the change in the depth of the shell's Kohn–Sham level without a hole, and its final-state part is the rest, which is negative where the hole is better screened. Satellites, multiplets and vibrations are left out.", "method": "Plane-wave PAW DFT in VASP 6.6.1, in r²SCAN, HSE06 and PBEsol, all on that one structure, with a cutoff of 450 eV, real-space projectors, Gaussian smearing of 0.05 eV, the Γ point, and the Coulomb kernel cut off across the vacuum. The PAW files are Ga_d, N_GW, C and H. Each energy is the difference of two self-consistent total energies, with and without the hole (ΔSCF). The hole is spherical and has no spin, and the rest of the core is frozen. The runs have no spin. The electron leaves the slab. Our own classical correction turns the thin slab, with a hole in every cell, into a thick solid with one hole. It treats the hole as a charge in a layered dielectric (after Komsa and Pasquarello, Phys. Rev. Lett. 110, 095505, 2013), whose permittivity is the slab's own answer to a field in r²SCAN. With a hole the bands' fillings are held, with few or no empty bands, so VASP's warnings of too few bands and of their order are expected. The energy is minimised until a step gains under 3 meV, or for at most 16 steps (twice, if those still gain over 30), in PBEsol from the ground state's orbitals, and then in each other functional from the last one's. That aims at the state which grows out of the ground state, though where the hole pulls an empty level down, electrons can drift into it. Charges are Bader's, from critic2, and count the hole's own. They're only a rough guide to a shift, since a hole makes its atom's basin swell, and the border between two atoms of one element moves easily. So a species' gain of Bader electrons overstates what the hole draws from the slab, most of all where its atom is bonded to the surface. A bond here is a distance within about 0.4 Å of the sum of two covalent radii.", "scale": "The calculation gives only differences, so each functional is made to match one measured line of each element, which no shift depends on: N 1s at 405.52 eV in NH3 gas (as given by Jana and Herbert, 2023); C 1s at 290.84 eV in CH4 gas (as given by Wang and Chong, 2025); Ga 2p3/2 at 1116.4 eV from the Fermi level in gallium (as given by the X-Ray Data Booklet), with HSE06 made to match r²SCAN on GaMe3 gas instead. ", "known_errors": "Our lab check was on OH, water and small molecules on oxides, half of them on TiO₂. r²SCAN missed 14 measured shifts between two lines of one element in one sample by 0.30 eV on average, or 11% of their mean size (HSE06 by 0.31 eV and PBEsol by 0.29 eV), and by 1.1 at most, and had the right sign in 14 of the 14 of 0.2 eV or more. It missed 4 distances between lines of unlike elements by 0.34 eV on average, or 0.16% (HSE06 by 0.26 eV and PBEsol by 0.53 eV), and by 0.5 at most. That met our own marks. It had no case like this one, with such a species on this sort of substrate, so these values' errors may be larger. The scale of Ga is set in a metallic crystal, and carries over to other materials less well. On such scales r²SCAN's binding energies of gases were off from measurements by -0.1 to +0.1 eV for Sn, -1.2 to -0.3 eV for Ti, -1.1 to -0.3 eV for Cr, +0.3 to +0.4 eV for Fe and +0.2 to +0.9 eV for Co (at most 0.3%), and no other element was tested. A distance between such a line and another element's has that error too, and shifts between like compounds should be surer. On the molecules by which we chose the PAW files, r²SCAN's shifts differed on average from those of all-electron PySCF, whose whole core relaxes, by 0.04 eV for N (1%; 8 molecules; 0.02 eV in the final-state part alone), 0.05 eV for C (1%; 10 molecules; 0.03 eV in the final-state part alone) and 0.04 eV for Ga (2%; 4 molecules; 0.29 eV in the final-state part alone). In tests on a few insulators and semiconductors, a line moved by 0.03 eV on average and 0.16 at most with the holes twice as far apart, at the same coverage (21 holes, in PBEsol); by 0.03 eV on average and 0.10 at most with a thicker slab (9 holes, in PBEsol); by 0.01 eV on average and 0.08 at most with a finer k-mesh (15 holes, in PBEsol); by 0.03 eV on average and 0.13 at most with a cutoff of 600 eV and exact projectors (9 holes, in r²SCAN). Between our thin slabs of one compound, the distance of the substrate's own lines from each other varies by up to about 0.4 eV (0.7 in SrTiO₃). No shift of a surface species from a free molecule was checked against measurements, and such a one also has the error of the face's vacuum level. The lines are for this coverage, and include the field of the species in the other cells. In three PBEsol tests outside metals, a quarter of the coverage moved a line by 0.14 to 0.37 eV, or 14 to 27% of the species' change to the vacuum level. A line also depends on its structure: bonds 0.02 Å shorter moved one molecule's Hf 4f by 0.22 eV.", "substrate": {"about": "Its own lines are of a hole on one atom near the clean slab's middle, which is only 5 Å under its outermost atoms, moved by their initial-state shifts to the mean of that element's atoms there.", "binding_energy_eV": {"Ga 2p3/2": {"r²SCAN": 1121.56, "HSE06": 1121.52, "PBEsol": 1121.49}, "N 1s": {"r²SCAN": 401.79, "HSE06": 401.79, "PBEsol": 402.08}}, "electronic_permittivity_in_the_slab's_middle_in_r²SCAN": 6.0, "change_of_the_vacuum_level_from_the_clean_face's_in_r²SCAN_eV": -1.63}, "lines": [{"line": "N 1s", "atom": "N1", "which_is": "N in pyridine, bonded to 2 C, and to Ga of the surface", "atoms_like_it_with_itself": 1, "bond_lengths_ang": {"C": [1.34, 1.34], "surface Ga": [2.07]}, "height_over_the_clean_face's_outermost_heavy_atom_ang": 2.0, "rerun": "So r²SCAN and HSE06 were run again from r²SCAN's own ground state, which stops sooner, with less of that transfer, and those are the values here. Where a transfer is real, the first value may be the better one. PBEsol's correction for the images takes the new dipole too. At first r²SCAN gave 405.21 eV.", "doubt": "Its energy was slow to settle, probably as electrons drifted into a level that the hole pulls down. So every functional's value may include some or all of that transfer, and a measured line may be split, or lie higher. ", "binding_energy_eV": {"r²SCAN": 405.53, "HSE06": 405.59, "PBEsol": 405.58}, "shifts": [{"from": "the substrate's own line", "eV": {"r²SCAN": 3.74, "HSE06": 3.8, "PBEsol": 3.5}, "initial-state_part_in_r²SCAN_eV": 2.63, "final-state_part_in_r²SCAN_eV": 1.11}, {"from": "free pyridine's N bonded to 2 C", "eV": {"r²SCAN": 0.95, "HSE06": 0.97, "PBEsol": 0.9}, "initial-state_part_in_r²SCAN_eV": 2.72, "final-state_part_in_r²SCAN_eV": -1.77}], "in_r²SCAN": {"bader_charge_without_and_with_the_hole_e": [-1.37, -1.23], "species'_gain_of_bader_electrons_with_the_hole": 0.25, "correction_for_the_hole's_images_already_included_eV": 3.75}}, {"line": "C 1s", "atom": "C2", "which_is": "C in pyridine, bonded to H, N and C", "atoms_like_it_with_itself": 2, "bond_lengths_ang": {"H": [1.09], "N": [1.34], "C": [1.38]}, "height_over_the_clean_face's_outermost_heavy_atom_ang": 2.5, "rerun": "So r²SCAN and HSE06 were run again from r²SCAN's own ground state, which stops sooner, with less of that transfer, and those are the values here. Where a transfer is real, the first value may be the better one. PBEsol's correction for the images takes the new dipole too. At first r²SCAN gave 291.01 eV.", "doubt": "Its energy was slow to settle, probably as electrons drifted into a level that the hole pulls down. So every functional's value may include some or all of that transfer, and a measured line may be split, or lie higher. ", "binding_energy_eV": {"r²SCAN": 291.41, "HSE06": 291.5, "PBEsol": 291.4}, "shifts": [{"from": "free pyridine's C bonded to H, N and C", "eV": {"r²SCAN": 0.07, "HSE06": 0.1, "PBEsol": 0.0}, "initial-state_part_in_r²SCAN_eV": 1.57, "final-state_part_in_r²SCAN_eV": -1.5}], "in_r²SCAN": {"bader_charge_without_and_with_the_hole_e": [0.46, -0.7], "species'_gain_of_bader_electrons_with_the_hole": 0.2, "range_of_the_like_atoms'_initial-state_shifts_from_this_one_eV": [0.0, 0.11], "correction_for_the_hole's_images_already_included_eV": 3.83}}, {"line": "C 1s", "atom": "C3", "which_is": "C in pyridine, bonded to H and 2 C", "atoms_like_it_with_itself": 2, "bond_lengths_ang": {"H": [1.08], "C": [1.38, 1.39]}, "height_over_the_clean_face's_outermost_heavy_atom_ang": 3.9, "rerun": "So r²SCAN and HSE06 were run again from r²SCAN's own ground state, which stops sooner, with less of that transfer, and those are the values here. Where a transfer is real, the first value may be the better one. PBEsol's correction for the images takes the new dipole too. At first r²SCAN gave 290.72 eV.", "doubt": "Its energy was slow to settle, probably as electrons drifted into a level that the hole pulls down. So every functional's value may include some or all of that transfer, and a measured line may be split, or lie higher. ", "binding_energy_eV": {"r²SCAN": 291.04, "HSE06": 291.09, "PBEsol": 291.06}, "shifts": [{"from": "free pyridine's C bonded to H and 2 C (the mean of 2 such atoms, at 290.70 eV in r²SCAN)", "eV": {"r²SCAN": 0.33, "HSE06": 0.34, "PBEsol": 0.25}, "initial-state_part_in_r²SCAN_eV": 1.61, "final-state_part_in_r²SCAN_eV": -1.28}], "in_r²SCAN": {"bader_charge_without_and_with_the_hole_e": [0.05, -1.24], "species'_gain_of_bader_electrons_with_the_hole": 0.19, "correction_for_the_hole's_images_already_included_eV": 3.91}}, {"line": "C 1s", "atom": "C4", "which_is": "C in pyridine, bonded to H and 2 C", "atoms_like_it_with_itself": 1, "bond_lengths_ang": {"H": [1.08], "C": [1.39, 1.39]}, "height_over_the_clean_face's_outermost_heavy_atom_ang": 4.7, "rerun": "So r²SCAN and HSE06 were run again from r²SCAN's own ground state, which stops sooner, with less of that transfer, and those are the values here. Where a transfer is real, the first value may be the better one. PBEsol's correction for the images takes the new dipole too. At first r²SCAN gave 290.64 eV.", "doubt": "Its energy was slow to settle, probably as electrons drifted into a level that the hole pulls down. So every functional's value may include some or all of that transfer, and a measured line may be split, or lie higher. ", "binding_energy_eV": {"r²SCAN": 291.28, "HSE06": 291.33, "PBEsol": 291.25}, "shifts": [{"from": "free pyridine's C bonded to H and 2 C (the one at 291.01 eV in r²SCAN, 1.39 and 1.39 Å from its heavy neighbours)", "eV": {"r²SCAN": 0.26, "HSE06": 0.26, "PBEsol": 0.16}, "initial-state_part_in_r²SCAN_eV": 1.73, "final-state_part_in_r²SCAN_eV": -1.47}], "in_r²SCAN": {"bader_charge_without_and_with_the_hole_e": [-0.09, -1.21], "species'_gain_of_bader_electrons_with_the_hole": 0.31, "correction_for_the_hole's_images_already_included_eV": 3.87}}, {"line": "Ga 2p3/2", "atom": "Ga5", "which_is": "surface Ga bonded to 3 N, and to N of the species", "atoms_like_it_with_itself": 1, "bond_lengths_ang": {"N": [1.85, 1.94, 1.94], "species N": [2.07]}, "height_over_the_clean_face's_outermost_heavy_atom_ang": 0.0, "binding_energy_eV": {"r²SCAN": 1121.89, "HSE06": 1121.89, "PBEsol": 1121.8}, "shifts": [{"from": "the substrate's own line", "eV": {"r²SCAN": 0.33, "HSE06": 0.37, "PBEsol": 0.31}, "initial-state_part_in_r²SCAN_eV": 0.21, "final-state_part_in_r²SCAN_eV": 0.12}], "in_r²SCAN": {"bader_charge_without_and_with_the_hole_e": [1.62, 1.94], "correction_for_the_hole's_images_already_included_eV": 3.31}}], "agreement_of_the_functionals": {"shifts_whose_sign_they_agree_on": 5, "shifts_whose_sign_they_disagree_on": 0, "other_shifts_within_0.1_eV_of_zero_in_one_or_more": 1, "their_mean_span": "0.12 eV, or 13% of the shifts' mean size"}, "clean_face's_top_atoms'_binding_energies_in_r²SCAN_eV": ["N bonded to 3 Ga, 0.0 Å deep: 400.98", "Ga bonded to 3 N, 0.3 Å deep: 1122.21", "Ga bonded to 4 N, 0.8 Å deep: 1121.22", "N bonded to 4 Ga, 0.9 Å deep: 402.21"], "structure": {"about": "In Å, with z along the outward normal. The atoms with lines are numbered, and the rest of the species and the slab's nearest atoms follow.", "cell_ang": [[10.845, 0.0, 0.0], [-4.937, 9.095, 0.0], [0.0, 0.0, 25.0]], "atoms": ["N1 0.00 0.00 0.00", "C2 0.59 -1.07 0.55", "C3 0.66 -1.23 1.92", "C4 0.11 -0.26 2.75", "Ga5 -0.20 0.38 -2.02", "C -0.49 0.85 2.17", "C -0.53 0.95 0.79", "H 0.16 -0.36 3.82", "H -0.93 1.63 2.77", "H -0.98 1.78 0.25", "H 1.00 -1.80 -0.16", "H 1.14 -2.11 2.33", "N -1.08 2.01 -1.99", "N -1.21 -1.05 -2.86", "N 1.55 0.45 -2.86", "N 1.41 -2.57 -2.01", "Ga -2.75 1.78 -2.80", "Ga 0.02 3.28 -2.80", "Ga 2.50 -1.24 -2.80", "Ga -0.31 -2.76 -2.80", "Ga -1.53 -0.46 -4.74", "Ga 1.23 1.04 -4.74", "Ga 2.57 1.93 -2.25", "Ga -3.00 -1.10 -2.25", "Ga 2.26 -4.15 -2.28"]}, "run_times": ["the ground state of a slab in VASP, in PBEsol and then r²SCAN and then HSE06, with its answer to a field (107 atoms): 1,787 s on 16 vCPUs (AMD EPYC).", "a core hole of a slab in VASP, in PBEsol and then r²SCAN and then HSE06, 5 runs (107 atoms): 1,267 to 3,022 s each on 16 vCPUs (AMD EPYC, Intel Xeon).", "a core hole of a slab in VASP, in r²SCAN and then HSE06, 4 runs (107 atoms): 1,371 to 2,133 s each on 16 vCPUs (AMD EPYC, Intel Xeon)."]}